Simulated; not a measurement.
{"formula": "Y4RuIr", "space_group": "P2_1/c", "property": "Bader charges", "method": {"name": "r²SCAN, with Bader's analysis of the density", "program": "our DFT code", "known_error": "In our tests on over 100 crystals, our DFT code's and VASP's mean charges of an element differed by 0.01 e in the median, and by about 0.3 e at most, in perchlorates, where our DFT code's match a calculation with all the electrons."}, "notes": ["A Bader charge is not an oxidation state: in a salt it's usually smaller, and in an alloy it also counts how the atoms share the space.", "Our own script averages the atoms' charges, and gives any maximum of the density on a bond between two like atoms of a non-metal or metalloid to those atoms.", "Electrons between the atoms, as in an electride, count as an atom's unless the density has a maximum there.", "The values leave out spin–orbit coupling."], "caution": "The crystal's structure or ground state is in some doubt; see the notes after the results.", "values": {"mean_charges_e": {"Y": 1.44, "Ru": -2.86, "Ir": -2.9}, "mean_basin_volumes_Å3": {"Y": 18.9, "Ru": 40.8, "Ir": 41.6}}, "structure": {"cell": {"a": 6.813, "b": 6.811, "c": 6.811, "beta": 90.45}, "sites": [["Y", "4e", 0.1635, 0.1658, 0.6674], ["Y", "4e", 0.3323, 0.6651, 0.6638], ["Ru", "2a", 0, 0, 0], ["Ir", "2d", 0.5, 0, 0.5]], "relaxed_in": "r²SCAN", "starting_structure": "a calculated one from the Alexandria database"}, "ground_state": {"method": "r²SCAN", "program": "our DFT code", "energy_above_hull_meV_per_atom": 60, "magnetic_order": "none"}, "notes_on_the_results": {"notes": ["The remaining notes are on the crystal's structure and ground state.", "Another structure of this formula, one from Alexandria in space group C2/c, lies 50 meV per atom below the crystal."]}, "run_times": {"this_property": ["Our DFT code, r²SCAN single point with Bader charges (12 atoms, 288 k-points): 27 s on 16 vCPUs (Intel Xeon)."]}}